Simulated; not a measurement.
{"formula": "Cd4SeS3", "space_group": "Pmn2_1", "property": "point defect", "of": {"defect": "Se vacancy"}, "method": {"name": "DD-RSH-CAM supercell at one k-point, with the atoms held where r²SCAN+rVV10 left them after a search in PBEsol, and corrected for its size", "program": "VASP 6.6.1, with our DFT code for the band gap and the permittivities, and pydefect 0.10.1 for the correction", "known_error": "Seven anion vacancies' levels were 0.2 eV from measured ones on average."}, "notes": ["Charges from +2 to 0 were calculated, in a supercell of 48 atoms whose images lie 9.9 Å apart. There, at one mean-value k-point, away from Γ, VASP relaxed seven defect structures with PBEsol, and then, with r²SCAN+rVV10, the best at each charge that the defect held. A relaxation stops, often at its first step in the second functional, once it is predicted to gain under 4 meV more in the first or 8 meV in the second, and that gain is counted. One that runs out of steps may have up to 50 meV left. The size correction (after Kumagai and Oba) uses a static permittivity of 8.8 to 9.4 by axis.", "The remaining notes are on the crystal's structure and ground state.", "The gap in r²SCAN+rVV10 is typically 20 to 30% too narrow, by our tests."], "caution": "Some of these results are doubtful; see the notes after them.", "structure": {"cell": {"a": 8.371, "b": 7.25, "c": 6.812}, "sites": [["Cd", "2a", 0, 0.163, 0], ["Cd", "2a", 0, 0.8217, 0.4838], ["Cd", "4b", 0.2439, 0.6624, 0.9828], ["Se", "2a", 0, 0.1649, 0.6116], ["S", "2a", 0, 0.8295, 0.1113], ["S", "4b", 0.2491, 0.3342, 0.1104]], "relaxed_in": "r²SCAN+rVV10", "starting_structure": "a calculated one from the Alexandria database"}, "values": {"host_band_gap_eV": 2.61, "stable_charges": [2, 0], "further_charges_may_be_stable": true, "transition_levels": [{"charges": "+2/0", "above_valence_band_eV": 1.7, "below_conduction_band_eV": 0.92}]}, "ground_state": {"method": "r²SCAN+rVV10", "program": "our DFT code", "energy_above_hull_meV_per_atom": 2, "magnetic_order": "none"}, "notes_on_the_results": {"notes": ["VASP then ran DD-RSH-CAM on three of the defect's structures and on the perfect cell, with the atoms held. Those are the states that were stable in r²SCAN or might become so, and the hybrid hasn't tested any other charge. The valence-band top is the perfect cell's highest level, moved by r²SCAN's step from its k-point to the true top, and the gap of 2.6 eV is DD-RSH-CAM's by our DFT code. DD-RSH-CAM's share of exact exchange falls from 100% at short range to 18% at long range, which is the inverse of the crystal's electronic permittivity, and is half way between at 0.4 Å.", "As the Fermi level rises through the gap, the defect's charge goes from +2 to 0. (+2/0) lies 1.70 eV above the valence-band top and 0.92 eV below the conduction-band bottom. It takes more than one electron at once (negative U), and there the charge +1 lies 0.41 eV higher. No negative state was found to be stable in the gap.", "Counting from the valence-band top, the study from r²SCAN+rVV10's energies, in HSE06's gap of 2.0 eV, has (+2/0) at 1.10 eV. That puts (+2/0) 0.94 eV below HSE06's conduction-band bottom.", "At a charge of +2, its 4 nearest Cd (at first 2.64 Å away) move about 0.6 Å outwards. At a charge of 0, its 4 nearest Cd (at first 2.64 Å away) move by up to 0.4 Å outwards and 0.7 Å inwards.", "No run was made at a negative charge, since the search stops where PBEsol shows no level of the defect's own for more electrons, so such a state isn't ruled out."]}, "run_times": {"this_property": ["Our DFT code, r²SCAN DFPT permittivity and Born charges with their ground state (16 atoms, 72 k-points, further k-points of its own for the field's response): 4.4 min on 16 vCPUs (Intel Xeon).", "Our DFT code, RPA@r²SCAN dielectric matrix at one q-point with its ground state (16 atoms, 2 k-points, 1,725 empty bands, 150 eV screening cutoff): 61 s on 16 vCPUs (AMD EPYC).", "Our DFT code, DD-RSH-CAM single point (16 atoms, 32 k-points): 6.2 min on 16 vCPUs (Intel Xeon).", "Our DFT code, r²SCAN single point, 2 runs (16 atoms): 15 s (24 k-points) and 40 s (96 k-points) on 4 vCPUs (AMD EPYC).", "Our DFT code, r²SCAN single point with band energies (16 atoms, 24 k-points, bands at 72 k-points): 18 s on 16 vCPUs (AMD EPYC).", "Our DFT code, r²SCAN single point with band energies (16 atoms, 24 k-points, bands at 5 k-points): 21 s on 4 vCPUs (AMD EPYC).", "Our DFT code, HSE06 single point (16 atoms, 36 k-points): 2.8 min on 16 vCPUs (AMD EPYC).", "Our DFT code, r²SCAN single point with band energies (16 atoms, 54 k-points, bands at 4 k-points): 33 s on 4 vCPUs (Intel Xeon Platinum 8259CL).", "Our DFT code, r²SCAN DFPT Γ-point phonons, permittivity and Born charges with their ground state (16 atoms, 36 k-points, 100-point k-mesh for the density and further k-points of its own for the field's response): 7.2 min on 4 vCPUs (Intel Xeon 6975P-C).", "pydefect, finite-size charge corrections, 12 runs: 2 to 3 s each on 4 vCPUs, summing to 27 s.", "Its runs, timed or not, include those on the perfect crystal, and the semilocal search for the defect's structures."]}}